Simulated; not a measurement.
{"formula": "Mn2Fe5Al", "space_group": "I4/mmm", "property": "optical response and colour of a metal", "method": {"name": "r²SCAN", "program": "dft", "known_error": "In our tests on 21 metals, its reflectance near 633 nm missed the measured one by 4 percentage points in the median, but by 19 to 28 in copper, TiN and AuAl₂, and in an earlier test by 38 in VN."}, "notes": ["The spectrum is that of independent particles, without local fields or spin–orbit coupling. The free electrons' damping isn't calculated, but taken as 0.1 eV. The transitions between bands are smeared by 0.1 eV, and their lifetimes, which would smooth peaks and dips, are left out.", "A reflectance is a flat surface's at normal incidence, and the colour is that of its mirror reflection in daylight. They and ε are means over polarisations. The film is free-standing and has that mean ε, and the sunlight is AM1.5G. The sphere is far smaller than the wavelength, and a value for a range is a mean over photon energy.", "These are the figures of the magnetic order that is given, and can change much with that order. The plasma energy and colour can be far off if the moments are false. Its magnetic order, with its orbitals, has less symmetry than the structure, and so adds to any difference between polarisations. Domains, or warmth, would average that part out.", "The lowest plasmon is taken as the first energy at which ε₁ rises through zero with an ε₂ under 2, or under 5 if that zero is sharp. The strongest peak of energy loss can lie far higher. Over 8 eV ε₁ often grazes zero, so the plasmon can be many eV wide, and another zero could have counted. Its energy hasn't been tested against measurement.", "The remaining notes are on the crystal's structure and ground state.", "r²SCAN puts the magnetic metals Cr, Fe and Co too low in energy beside many of their compounds, so one that has been made can seem unstable, most of all where that element is among its competing phases.", "A non-collinear magnetic order, of which none was calculated, may be lower.", "r²SCAN can give a metal moments that are too large, or that the real one lacks, and can choose the wrong order."], "caution": "The crystal's structure or ground state is in some doubt; see the notes after the results.", "structure": {"cell": {"a": 3.556, "c": 15.736}, "sites": [["Mn", "4e", 0, 0, 0.2473], ["Fe", "2a", 0, 0, 0], ["Fe", "8g", 0, 0.5, 0.1225], ["Al", "2b", 0, 0, 0.5]], "relaxed_in": "r²SCAN", "starting_structure": "a calculated one from the Alexandria database"}, "values": {"unscreened_plasma_energy_of_free_electrons_eV": 2.97, "least_unscreened_plasma_energy_over_polarisations_eV": 2.17, "polarisation_of_plasmon_and_onset": "across c", "lowest_plasmon_eV": 16.01, "interband_onset_eV": null, "reflectance_percent": {"450 nm": 55, "550 nm": 64, "633 nm": 65, "650 nm": 65}, "permittivity_at_633_nm": {"ε1": -6.5, "ε2": 33}, "interband_ε2": {"0.5 eV": 58, "0.75 eV": 54, "1 eV": 44, "1.25 eV": 40, "1.5 eV": 36, "2 eV": 31, "3 eV": 17, "5 eV": 6.8}, "plasmonic_quality_−ε1/ε2_at_633_nm": 0.2, "colour_CIELAB": {"L*": 84, "a*": -1, "b*": 7, "C*": 7}, "sunlight_absorbed_by_an_opaque_piece_percent": 38, "daylight_through_a_10_nm_film_percent": 17, "width_of_hyperbolic_range_eV": 0.0, "absorption_of_a_small_sphere_in_water_um2_per_um3": {"400 to 700 nm": 13, "700 to 1350 nm": 3.5}, "mean_interband_ε2_from_800_to_2500_nm": 46}, "ground_state": {"method": "r²SCAN", "program": "dft", "energy_above_hull_meV_per_atom": 59, "magnetic_order": "ferrimagnetic"}, "notes_on_the_results": {"notes": ["The DFT code found the electrons' ground state again for the spectrum, with its own PAW datasets, at the structure that an earlier build had relaxed. The spectrum's ε₁ includes, at each photon energy, the part from the empty bands above those that are summed, and from the atoms' cores where their datasets allow that.", "The free electrons' plasma energy is 2.97 eV (3.3 across c and 2.2 along c). The plasmon is given for light polarised across c, where the crystal conducts best. That polarisation's ε₁ first rises through zero at 0.51 eV, but with an ε₂ of 59 that is too damped to count as a plasmon. The lowest zero that is sharp, or has little loss, is the plasmon at 16.01 eV.", "For light polarised across c, the ε₂ of the transitions between bands is already over 1 at 0.3 eV, the lowest energy that is looked at, so no onset is given. A clear window, in which it stays under 1 just above the plasmon, is looked for only where the plasmon lies under 5 eV.", "At 633 nm, depending on the polarisation, it reflects 63% across c and 69% along c, a contrast of 6 points.", "The absorption of a small sphere of it in water has no strong, clear peak between 0.5 and 5 eV, but rises to 74 μm² per μm³ by 5 eV. The sphere's plasmon needs ε₁ near −3.5 and a small ε₂.", "From 0.3 eV, the lowest energy that is looked at, to 0.51 eV, ε₁ is negative for one polarisation and positive for another, and that is the widest of several such stretches. But to count as hyperbolic it has to be larger in size than ε₂ in both, and no such range is 0.05 eV wide. Within that stretch it comes nearest at 0.30 eV, where ε is −45 + 121i across c and 43 + 72i along c.", "ε₁ only grazes zero at the plasmon of 16.01 eV, so a small change in ε₁ would remove that crossing. At energies just above the plasmon it stays under 0.02, and it turns negative again at 16.38 eV. Its widest positive stretch after that is from 17.21 eV to the spectrum's end, at 24.00 eV.", "The remaining notes are on the crystal's structure and ground state.", "The crystal's relaxation moved far from the starting structure.", "In its magnetic order, a distortion shifts atoms by up to 0.05 Å, which is averaged out in the structure that is given."]}, "run_times": {"this_property": ["r²SCAN single point with independent-particle optics (8 atoms, 864 k-points, 68 empty bands, k·p interpolation between the k-points, spin-polarised): 85 s on 16 vCPUs (Intel Xeon)."]}}